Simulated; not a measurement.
{"formula": "UNpNiOs", "space_group": "F-43m", "property": "plasma frequency and Fermi velocity", "method": {"name": "r²SCAN", "program": "The DFT code and BoltzTraP2 26.3.1", "known_error": "In our tests on 28 metals, its plasma frequencies missed the measured ones by 13% in the median and were mostly too high, most of all in the magnets Fe and FeSn, at 1.7 and 2.6 times the measured."}, "notes": ["BoltzTraP2 interpolated the bands from 396 irreducible k-points. The sums over the Fermi surface are at 300 K, without spin–orbit coupling. The plasma frequency is Drude's, unscreened. All electrons are taken to have one mean free path λ, which isn't calculated. Correlations that make electrons heavier are left out.", "In reality an actinide's 5f bands are much changed by spin–orbit coupling and by correlation, which are left out, so these figures are only a rough guide wherever those bands reach the Fermi level.", "These are the figures of the magnetic order that is given, and can change much with that order.", "The remaining notes are on the crystal's structure and ground state.", "A partly filled 5f shell has several states in r²SCAN, and a calculation can end in one that is up to 0.1 eV per atom above the lowest, with another gap and another ranking of the magnetic orders. In our tests, r²SCAN's volumes for metals with moments on uranium, plutonium or americium ran from 6% too small to 15% too large.", "The ground state's moments on uranium and neptunium are the spins alone, without the orbital moments that spin–orbit coupling brings. The real moments on uranium and neptunium, and their order, may be quite different, and in many such metals they vanish.", "DFT can miss strong correlation in the 5f bands of uranium and neptunium, so the real states at the Fermi level may be quite different.", "r²SCAN can give a metal moments that are too large, or that the real one lacks, and can choose the wrong order."], "values": {"plasma_frequency_eV": 1.5, "rms_fermi_velocity_1e5_m_per_s": 1.46, "resistivity_times_mean_free_path_1e-16_ohm_m2": 33.8}, "structure": {"cell": {"a": 6.366}, "sites": [["U", "4a", 0, 0, 0], ["Np", "4c", 0.25, 0.25, 0.25], ["Ni", "4b", 0.5, 0.5, 0.5], ["Os", "4d", 0.75, 0.75, 0.75]], "relaxed_in": "r²SCAN", "starting_structure": "a calculated one from the Open Quantum Materials Database"}, "ground_state": {"method": "r²SCAN", "program": "dft", "energy_above_hull_meV_per_atom": 0, "magnetic_order": "antiferromagnetic"}, "notes_on_the_results": {"notes": ["On their own k-mesh, these sums have 0.65 states per eV and atom at the Fermi level."]}, "run_times": {"this_property": ["r²SCAN single point with band energies, 5 runs (8 atoms, 1,728 k-points, spin-polarised): from 66 s (bands at 320 k-points) to 2.9 min (bands at 169 k-points) on 16 vCPUs, summing to 11 min.", "BoltzTraP2, band interpolation and Boltzmann transport, 3 runs (8 atoms, 14 bands): from 8 s (396 irreducible k-points) to 9 s (169 irreducible k-points) on 4 vCPUs (AMD EPYC), summing to 26 s.", "Together these used 2.9 vCPU-hours."]}}